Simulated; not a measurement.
{"formula": "CsPuF5", "space_group": "C2/c", "property": "electric field gradients and quadrupole couplings", "method": {"name": "r²SCAN+U (U = 1 eV on Pu)", "program": "dft", "known_error": "In our tests on 74 crystals, none a known magnet or with a U, 83 quadrupole couplings lay typically 10% from the measured ones, but small ones can be far off, and in four salts with nearly degenerate d orbitals Fe's Mössbauer splittings were mostly 1.6 to 3 times too large."}, "notes": ["The gradients are for atoms at rest. Vzz is the tensor's principal value of largest size. A coupling is the size of eQVzz/h, for the isotope's tabulated quadrupole moment Q (Stone, IAEA, INDC(NDS)-0833, 2021). A site's number counts its element's sites in the structure's order.", "Spin–orbit coupling is left out, which can move the gradients at and beside Pu. In our tests it moved some heavy elements' by next to nothing, and Bi's in Bi₂Se₃ by over half.", "The gradients are those of the magnetic state, whose order, uneven filling of the orbitals or slight distortion can give a site a gradient or an asymmetry that the structure's symmetry forbids. Where it makes a site's atoms differ, the largest is given. An NQR line leaves out the hyperfine field of that order, which would split it.", "The remaining notes are on the crystal's structure and ground state.", "With spin–orbit coupling a gap in r²SCAN+U is usually too narrow, so it needn't be nearer the real one than the gap without.", "r²SCAN+U can choose the wrong magnetic order, or give one to a crystal that really has none."], "caution": "Some of these results are doubtful; see the notes after them.", "structure": {"cell": {"a": 11.437, "b": 8.252, "c": 9.014, "beta": 118.83}, "sites": [["Cs", "4e", 0, 0.4721, 0.25], ["Pu", "4a", 0, 0, 0], ["F", "4e", 0, 0.0472, 0.25], ["F", "8f", 0.0093, 0.2567, 0.9808], ["F", "8f", 0.2087, 0.0239, 0.6187]], "relaxed_in": "r²SCAN+U (U = 1 eV on Pu)", "starting_structure": "a calculated one from the Alexandria database"}, "values": {"sites": {"Cs": {"Vzz_1e21_V_per_m2": -4.46, "asymmetry": 0.03, "Vzz_axis": "along a", "isotope": "133Cs", "quadrupole_coupling_size_MHz": 0.37, "highest_NQR_line_MHz": 0.079}, "Pu": {"Vzz_1e21_V_per_m2": null}, "F1": {"Vzz_1e21_V_per_m2": 5.47, "asymmetry": 0.24}, "F2": {"Vzz_1e21_V_per_m2": 4.12, "asymmetry": 0.44}, "F3": {"Vzz_1e21_V_per_m2": 4.5, "asymmetry": 0.24}}}, "ground_state": {"method": "r²SCAN+U", "program": "dft", "energy_above_hull_meV_per_atom": 84, "magnetic_order": "ferromagnetic", "kind_of_order_is_decided_in_this_method": false}, "notes_on_the_results": {"notes": ["In 10²¹ V/m², Vzz comes out as −49.6 (asymmetry 0.84) at Pu. That isn't given as a value, since the f shell may be partly filled, and this calculation can't be relied on for which of its orbitals are filled.", "Where the asymmetry is near 1, Vzz's sign and axis say little.", "The remaining notes are on the crystal's structure and ground state.", "The ground state's moments on plutonium are the spins alone, without the orbital moments that spin–orbit coupling brings. The real moments on plutonium, and their order, may be quite different, or they may vanish.", "The magnetic order is undecided, since the lowest states are too close to rank with confidence.", "The electrons with a U may settle in several states, and this is the lowest that a search found in this cell."]}, "run_times": {"this_property": ["r²SCAN+U single point with electric field gradients (14 atoms, 128 k-points, spin-polarised): 60 s on 16 vCPUs (Intel Xeon)."]}}